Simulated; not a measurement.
{"formula": "Y2V3O9", "space_group": "P2_1", "property": "effective masses", "method": {"name": "r²SCAN+U without spin–orbit coupling or phonons, as the bare bands' conductivity masses, averaged over each edge's carriers at 300 K", "program": "The DFT code and BoltzTraP2 26.3.1"}, "notes": ["A carrier's mass is the harmonic mean over directions.", "The distance to the next band is the least at one k-point, among the states within 0.1 eV of the edge.", "A density-of-states mass is that of one band with both spins which would hold as many carriers.", "The moments are held in their order, which a real crystal may have lost at 300 K. Another order, even of nearly the same energy, can halve or double a heavy mass.", "Values are capped at 50 mₑ. A heavier mass is only rough, and the interpolation's noise can make it far too light.", "These masses can depend strongly on the U, and with the same U two codes differed by a quarter in one of our tests. Real carriers in such a crystal may hop as small polarons, which are left out.", "Coordinates of k are in the reciprocal axes of the conventional cell.", "The remaining notes are on the crystal's structure and ground state.", "r²SCAN+U can choose the wrong magnetic order, or give one to a crystal that really has none.", "A U can give moments to a compound with one d electron that really has none, as it does the metal SrVO₃, and VO₂, whose ions really pair.", "With a U, an order of the d orbitals can distort a crystal far more than it really does."], "caution": "Some of these results are doubtful; see the notes after them.", "structure": {"cell": {"a": 5.218, "b": 16.157, "c": 7.564, "beta": 90.01}, "sites": [["Y", "2a", 0.2268, 0, 0.0034], ["Y", "2a", 0.2452, 0.3288, 0.9977], ["Y", "2a", 0.258, 0.0311, 0.5042], ["Y", "2a", 0.2692, 0.7056, 0.5002], ["V", "2a", 0.2345, 0.1797, 0.2459], ["V", "2a", 0.2446, 0.8478, 0.2546], ["V", "2a", 0.2518, 0.5131, 0.7271], ["V", "2a", 0.2557, 0.1819, 0.7582], ["V", "2a", 0.2568, 0.8522, 0.7415], ["V", "2a", 0.2599, 0.518, 0.2268], ["O", "2a", 0.009, 0.7546, 0.7789], ["O", "2a", 0.0313, 0.7609, 0.2143], ["O", "2a", 0.0446, 0.4187, 0.1862], ["O", "2a", 0.0534, 0.0792, 0.2245], ["O", "2a", 0.0555, 0.4225, 0.8186], ["O", "2a", 0.0606, 0.0756, 0.7742], ["O", "2a", 0.1476, 0.1716, 0.506], ["O", "2a", 0.1812, 0.505, 0.5046], ["O", "2a", 0.187, 0.8495, 0.5012], ["O", "2a", 0.3054, 0.181, 0.9906], ["O", "2a", 0.3346, 0.5286, 0.0053], ["O", "2a", 0.3442, 0.8625, 0.003], ["O", "2a", 0.4274, 0.9541, 0.2759], ["O", "2a", 0.4358, 0.9531, 0.7222], ["O", "2a", 0.457, 0.6124, 0.3192], ["O", "2a", 0.4693, 0.2766, 0.7133], ["O", "2a", 0.4698, 0.6141, 0.6872], ["O", "2a", 0.4905, 0.2777, 0.2725]], "relaxed_in": "r²SCAN+U (U = 1 eV on V)", "starting_structure": "a calculated one from the Materials Project"}, "values": {"electron_mass_mₑ": 8.0, "electron_masses_by_direction_mₑ": {"along c": 3.1, "along b": 27, "along a": "over 50"}, "electron_density_of_states_mass_mₑ": 7.0, "effective_density_of_conduction_states_at_300_K_per_cm3": 4.7e+20, "conduction_bottom_at": "zone-boundary point k = (0.5, 0, 0)", "distance_to_the_next_conduction_band_of_its_spin_eV": 0.0, "distance_to_the_conduction_bottom_of_the_other_spin_eV": 0.54, "hole_mass_mₑ": 17, "hole_masses_by_direction_mₑ": {"along a": 9.0, "along b": 23, "along c": "over 50"}, "hole_density_of_states_mass_mₑ": 11, "effective_density_of_valence_states_at_300_K_per_cm3": 8.9e+20, "valence_top_at": "near k = (0.38, 0, −0.09)", "distance_to_the_next_valence_band_of_its_spin_eV": 0.0, "distance_to_the_valence_top_of_the_other_spin_eV": 1.69}, "ground_state": {"method": "r²SCAN+U", "program": "dft", "energy_above_hull_meV_per_atom": 108, "magnetic_order": "ferromagnetic"}, "notes_on_the_results": {"notes": ["Electrons, whose edge lies at the zone-boundary point k = (0.5, 0, 0): 3.12 mₑ along c, 27.3 along b and 63 along a, with a harmonic mean of 8.03. Their density-of-states mass, that of one band with both spins which would hold as many carriers as all their valleys do, is 7.05 mₑ. At the edge's own wavevector, the next band of its spin lies 0.05 eV higher. Among the states within 0.1 eV of the edge, that vertical distance falls to zero. The other spin's edge lies about 0.54 eV higher.", "The valence band comes within 0.02 eV of its top at the zone-boundary point k = (0.5, 0, 0) too.", "Holes, whose edge lies at a point near k = (0.38, 0, −0.09): 9.03 mₑ along a, 23.0 along b and 53 along c, with a harmonic mean of 17.3. Their band comes within 0.02 eV of that edge at the zone-boundary point k = (0.5, 0, 0), where the gap counts as direct. Their density-of-states mass, that of one band with both spins which would hold as many carriers as all their valleys do, is 10.8 mₑ. At the edge's own wavevector, the next band of its spin lies 0.04 eV lower. Among the states within 0.1 eV of the edge, that vertical distance falls to zero. The other spin's edge lies about 1.69 eV lower.", "HSE06 puts the conduction bottom near k = (0.04, 0, −0.01), so the electrons' masses may differ from these.", "HSE06 puts the valence top near k = (0.38, 0, −0.01), so the holes' masses may differ from these.", "The gap of these bands, 0.66 eV, is well under HSE06's, 2.08, but HSE06 can overstate the gaps of such compounds, so either may be the nearer.", "The remaining notes are on the crystal's structure and ground state.", "The crystal's relaxation began in space group P2_12_12_1 with 56 atoms in the primitive cell, and didn't keep that symmetry."], "on_the_method": {"known_error": "We have no test on magnets or on bands as narrow as its electrons' and holes', whose masses depend strongly on the functional and the U, and whose real carriers often hop as small polarons."}}, "run_times": {"this_property": ["r²SCAN+U single point with band energies, 8 runs (56 atoms, 64 k-points, spin-polarised): from 77 s (bands at 1 k-point) to 9.1 min (bands at 232 k-points) on 16 vCPUs (AMD EPYC), summing to 42 min.", "BoltzTraP2, band interpolation and Boltzmann transport (56 atoms, 18 bands, 240 irreducible k-points): 6 s on 4 vCPUs (AMD EPYC).", "Together these used 11 vCPU-hours."]}}